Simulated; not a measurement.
{"formula": "Sc5Rh4In", "space_group": "P4/mmm", "property": "plasma frequency and Fermi velocity", "method": {"name": "r²SCAN", "program": "The DFT code and BoltzTraP2 26.3.1", "known_error": "In our tests on 28 metals, its plasma frequencies missed the measured ones by 13% in the median and were mostly too high, most of all in the magnets Fe and FeSn, at 1.7 and 2.6 times the measured."}, "notes": ["BoltzTraP2 interpolated the bands from 1936 irreducible k-points. The sums over the Fermi surface are at 300 K, without spin–orbit coupling. The plasma frequency is Drude's, unscreened. All electrons are taken to have one mean free path λ, which isn't calculated. Correlations that make electrons heavier are left out."], "structure": {"cell": {"a": 3.202, "c": 17.29}, "sites": [["Sc", "1a", 0, 0, 0], ["Sc", "2g", 0, 0, 0.1876], ["Sc", "2g", 0, 0, 0.3751], ["Rh", "2h", 0.5, 0.5, 0.0939], ["Rh", "2h", 0.5, 0.5, 0.2831], ["In", "1d", 0.5, 0.5, 0.5]], "relaxed_in": "r²SCAN", "starting_structure": "a calculated one from the Alexandria database"}, "values": {"plasma_frequency_eV": 3.76, "rms_fermi_velocity_1e5_m_per_s": 4.68, "resistivity_times_mean_free_path_1e-16_ohm_m2": 18.1, "lowest_plasma_frequency_eV": 3.58, "highest_plasma_frequency_eV": 4.1, "resistivity_times_mean_free_path_along_best_axis_1e-16_ohm_m2": 15.1, "resistivity_times_mean_free_path_along_worst_axis_1e-16_ohm_m2": 20.2}, "ground_state": {"method": "r²SCAN", "program": "dft", "energy_above_hull_meV_per_atom": 16, "magnetic_order": "none"}, "notes_on_the_results": {"notes": ["The plasma frequency is 3.58 eV in the ab plane and 4.10 along c, with a root mean square of 3.76. On their own k-mesh, these sums have 0.44 states per eV and atom at the Fermi level.", "The resistivity times λ is 20.2 × 10⁻¹⁶ Ω m² in the ab plane and 15.1 along c, with a harmonic mean of 18.1."]}, "run_times": {"this_property": ["r²SCAN single point with band energies (10 atoms, 288 k-points, bands at 57 k-points): 20 s on 4 vCPUs (AMD EPYC).", "r²SCAN single point with band energies, 9 runs (10 atoms, 288 k-points): from 9 s (bands at 132 k-points) to 26 s (bands at 968 k-points) on 16 vCPUs (AMD EPYC), summing to 2.6 min.", "BoltzTraP2, band interpolation and Boltzmann transport, 5 runs (10 atoms, 9 bands): from 6 s (308 irreducible k-points) to 28 s (1,936 irreducible k-points) on 4 vCPUs, summing to 61 s.", "Together these used 48 vCPU-minutes."]}}